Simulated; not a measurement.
{"formula": "Ga2SnGeS6", "space_group": "Fdd2", "property": "relaxed structure and ground state", "method": {"name": "r²SCAN", "program": "dft", "spin_orbit_shift_from": {"band gap": "r²SCAN+SOC", "formation energy": "r²SCAN+SOC"}, "in_general": "The crystal is relaxed with density functional theory in a plane-wave PAW code, using r²SCAN, a meta-GGA functional, with spin. DFT starts from a learned potential's guess (PET-MAD or PET-OMat) where that lies near the starting structure, and from the starting structure too where the guess goes far. A few collinear magnetic orders are tried wherever a moment survives, and the relaxation keeps the starting symmetry unless such an order lowers it. All this is at 0 K, for perfectly ordered crystals, without zero-point energy, spin–orbit coupling, a Hubbard U or long-range dispersion forces."}, "values": {"volume_Å3_per_atom": 24.42, "density_g_per_cm3": 3.56, "formation_energy_eV_per_atom": -0.589, "cohesive_energy_eV_per_atom": 3.64, "band_gap_eV": 1.43, "least_direct_gap_eV": 1.43, "formation_energy_with_spin_orbit_eV_per_atom": -0.586, "band_gap_with_spin_orbit_eV": 1.44, "magnetic_order": "none"}, "structure": {"cell": {"a": 7.219, "b": 45.662, "c": 11.851}, "sites": [["Ga", "16b", 0.0063, 0.1842, 0], ["Ga", "16b", 0.0287, 0.1333, 0.2288], ["Sn", "16b", 0.042, 0.3256, 0.089], ["Ge", "8a", 0, 0, 0.3102], ["Ge", "8a", 0, 0, 0.8009], ["S", "16b", -0.0006, 0.0396, 0.2036], ["S", "16b", 0.01, 0.3695, 0.9204], ["S", "16b", -0.0044, 0.1445, 0.8943], ["S", "16b", 0.007, 0.2542, 0.1722], ["S", "16b", 0.0139, 0.039, 0.6869], ["S", "16b", 0.0951, 0.1802, 0.1816]], "relaxed_in": "r²SCAN", "starting_structure": "a calculated one from the Materials Project", "before_relaxation": {"space_group": "Fdd2", "cell": {"a": 7.259, "b": 45.747, "c": 12.06}, "sites": [["Ga", "16b", 0.0099, 0.183, 0], ["Ga", "16b", 0.0344, 0.1339, 0.2278], ["Sn", "16b", 0.0325, 0.3236, 0.0823], ["Ge", "8a", 0, 0, 0.3041], ["Ge", "8a", 0, 0, 0.7956], ["S", "16b", 0.0023, 0.0402, 0.2004], ["S", "16b", 0.0024, 0.3684, 0.9187], ["S", "16b", 0.0046, 0.1435, 0.8942], ["S", "16b", 0.0065, 0.2548, 0.1655], ["S", "16b", 0.0135, 0.0392, 0.6837], ["S", "16b", 0.0911, 0.1813, 0.1804]]}}, "notes_on_the_results": {"notes": ["Relaxed Ga₂SnGeS₆: space group Fdd2, 40 atoms in the primitive cell, 24.42 Å³ per atom, 3.56 g/cm³", "Neighbours: Ga1 and Ga2 have 4 S at 2.21 to 2.35 Å [GaS₄ tetrahedron, angles 97 to 120°]. Sn has 6 S at 2.83 to 3.42 Å [1 more S at 3.56 Å]. Ge1 and Ge2 have 4 S at 2.21 to 2.29 Å [GeS₄ tetrahedron, angles 102 to 119°]. S1 and S5 have 1 Ge at 2.21 to 2.24 Å, 1 Ga at 2.27 to 2.35 Å (Ge–S–Ga 101 to 107°) and 1 Sn at 2.83 to 3.11 Å. S2 has 2 Ga at 2.28 and 2.29 Å (102° apart) and 2 Sn at 2.84 and 3.37 Å. S3 has 2 Ga at 2.21 and 2.25 Å (104° apart). S4 has 2 Ge at 2.28 and 2.29 Å (105° apart). S6 has 2 Ga at 2.25 and 2.26 Å (105° apart) and 1 Sn at 2.85 Å. The shortest Ga–Sn distance is 3.46 Å, Ga–Ga 3.50 Å, Ga–Ge 3.53 Å, Ge–Ge 3.61 Å and Sn–Ge 3.79 Å.", "DFT ends in this structure both from the starting structure and from a learned potential's guess.", "Formation energy: −0.589 eV per atom, from α-Ga (space group Cmce), grey Sn (space group Fd-3m), Ge (space group Fd-3m) and orthorhombic S₈ (space group Fddd).", "Magnetism: no moments survive from a start with parallel spins.", "Band gap (r²SCAN): 1.43 eV, direct, at Γ.", "Band gap in r²SCAN, with spin–orbit coupling: 1.44 eV, against 1.43 eV without it. With it the gap is direct, or nearly so.", "In r²SCAN the coupling raises the formation energy by 0.003 eV per atom, to −0.586."]}, "run_times": {"this_calculation": ["The learned potential PET-MAD, first guess at the structure, which DFT may not use (40 atoms): 12 s on 4 vCPUs (Intel Xeon).", "r²SCAN single point, 3 runs (40 atoms): from 34 s to 60 s (both of those: 15 k-points, spin-polarised) on 16 vCPUs, summing to 2.3 min.", "r²SCAN single point (40 atoms, 9 k-points): 20 s on 4 vCPUs (AMD EPYC).", "r²SCAN relaxation, 2 runs (40 atoms, 7 steps): 43 s (9 k-points) and 57 s (15 k-points) on 16 vCPUs.", "r²SCAN single point with band energies, 3 runs (40 atoms, 15 k-points): from 14 s (bands at 7 k-points) to 66 s (bands at 36 k-points) on 16 vCPUs, summing to 1.8 min.", "r²SCAN+SOC single point with band energies (40 atoms, 9 k-points, bands at 8 k-points): 64 s on 16 vCPUs (Intel Xeon).", "Together these used 1.9 vCPU-hours."]}}